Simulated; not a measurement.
{"formula": "TmPdZn", "space_group": "P-62m", "property": "orbital make-up of the electronic states", "method": {"name": "r²SCAN, with Löwdin's projections of the states", "program": "our DFT code", "known_error": "In our tests on 61 crystals, our DFT code and VASP agreed within 0.05 eV on a centre and 1 point on a share nine times in ten, but another choice of orbitals often changes a share by 10 to 60% of itself, and typically moves a centre by 0.1 eV, or by 0.3 for an early metal's d and 0.7 for a metal's p."}, "notes": ["Our DFT code projects the states on free atoms' orbitals, made orthogonal by Löwdin's method, and our own script averages over energy, so counts and shares are approximate.", "A shell's centre is the mean energy of the middle 80% of its filled states, over all its element's atoms, and its marks are the means around their 10% and 90% points. Its count includes its share of the bonds, so a formally empty shell has one too.", "In our tests against measurement (in arXiv:1505.05245 and arXiv:2007.11150), r²SCAN put the d states of Zn and Cd 1.6 to 3.2 eV too high.", "Energies are from the Fermi level, and states are counted down to −12 eV, or −17 for Tm 5d and Zn 3d. A shell may have gaps between its marks, so its centre is a mean and needn't be a level. Weight in a distant band can pull a mark far out, and the centre too.", "Densities of states are of both spins, and are converged to about 5%, except beside narrow peaks and in dips. Those at the Fermi level are averaged over about 0.1 eV, so beside a steep edge they take in its tail.", "The rest of the states lies in shells that aren't named, such as most elements' outer s, or in no orbital, as between the atoms. Most metals' empty p shells aren't projected on, so their neighbours' counts and shares take in part of that weight.", "The d shell of Tm is wide enough to take in part of the neighbours' states, so its weight in the filled states and at the Fermi level can be too high.", "The remaining notes are on the crystal's structure and ground state.", "A real form can lie above another if it is made at high pressure or temperature. DFT can also misrank two forms, as r²SCAN puts rutile above anatase, and hcp Co above bcc.", "Tm is calculated as trivalent, with its 4f electrons held in the core, so their moment and levels are left out. Its PAW file is pslibrary's, regenerated with an added f projector that was set by agreement with VASP."], "caution": "The crystal's structure or ground state is in some doubt; see the notes after the results.", "values": {"filled_shells": {"Tm 5d": {"electrons_per_atom": 2.2, "centre_eV": -2.54, "lower_mark_eV": -5.5, "upper_mark_eV": -0.3}, "Pd 4d": {"electrons_per_atom": 9.4, "centre_eV": -3.67, "lower_mark_eV": -4.7, "upper_mark_eV": -2.8}, "Zn 3d": {"electrons_per_atom": 10.0, "centre_eV": -7.35, "lower_mark_eV": -7.5, "upper_mark_eV": -7.1}}, "states_at_the_fermi_level_per_eV_per_atom": 0.66, "mean_states_per_eV_per_atom_in_ranges_from_the_fermi_level": {"−1.5 to 0 eV": 0.4, "−0.3 to 0 eV": 0.54, "0 to 0.3 eV": 0.64, "0 to 1.5 eV": 0.54}, "shares_at_the_fermi_level_percent": {"Tm 5d": 56, "Pd 4d": 7, "the rest": 36}, "states_at_the_fermi_level_per_eV_per_atom_of_its_element": {"Tm 5d": 1.1, "Pd 4d": 0.15, "Zn 3d": 0.008}}, "structure": {"cell": {"a": 7.178, "c": 3.777}, "sites": [["Tm", "3f", 0.4039, 0, 0], ["Pd", "1a", 0, 0, 0], ["Pd", "2d", "1/3", "2/3", 0.5], ["Zn", "3g", 0.7469, 0, 0.5]], "relaxed_in": "r²SCAN", "starting_structure": "a calculated one from the Materials Project"}, "ground_state": {"method": "r²SCAN", "program": "our DFT code", "energy_above_hull_meV_per_atom": 15, "magnetic_order_without_4f_moments": "none"}, "notes_on_the_results": {"notes": ["Within 1.5 eV of the Fermi level the density of states, per eV and atom and averaged over about 0.1 eV, is highest (0.73) at +0.70 eV. It stays above half of that from −0.72 to +1.38 eV. Within 1.5 eV of the Fermi level it is lowest (0.19) at −1.05 eV.", "The remaining notes are on the crystal's structure and ground state.", "The crystal lies 15 meV per atom above another structure of this formula, one from the Materials Project in space group Pnma."]}, "run_times": {"this_property": ["Our DFT code, r²SCAN single point with density of states (9 atoms, 360 k-points, 2,057-point k-mesh for the density of states): 22 s on 16 vCPUs (AMD EPYC)."]}}